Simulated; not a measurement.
{"reaction": "Cu(hfac)2(OH2) → Cu(hfac)2 + H2O", "what": "Loss of OH2 from aquabis(hexafluoroacetylacetonato)copper as a neutral molecule, in the gas", "ligands": {"hfac": "hexafluoroacetylacetonato", "OH2": "aqua"}, "about": "Each species is calculated as one uncharged molecule in vacuum, in its lowest form found, whatever its form in a real solid, liquid or vapour. Molecules are chosen to fill series, and some have never been made.", "series": ["Loss of L from Cu(hfac)2L as a neutral molecule, in the gas"], "method": {"program": "The DFT code, in Gaussian basis sets, with all electrons and scalar relativity (X2C).", "structures": "Shapes, conformers and spins were searched with the learned potential OrbMol-v2. The lowest few of each spin were then relaxed in PBE0-D3(BJ), which also gave the harmonic vibrations. That used x2c-TZVPPall on C and H, and the energies' basis on other atoms.", "energies": "Single points on those structures, each with a search for lower electronic states, in x2c-TZVPPall (quadruple zeta from K on) with added diffuse functions, and with no counterpoise correction. Open shells are unrestricted, and so is a singlet where that lowers it. Each species has the spin that is lowest in ωB97M-V, which is the main method. ωB97M(2) is a double hybrid. Its second-order term can fail badly for a partly filled d shell, above all in the first row.", "thermal_terms": "An ideal gas at 1 bar, of rigid rotors with PBE0-D3(BJ)'s unscaled harmonic vibrations. The entropy of modes under about 100 cm⁻¹ is damped by Grimme's formula. Only one conformer counts, so entropies and free energies of floppy molecules are rough. All the methods share these terms, and the spin–orbit shift.", "charges_and_bond_orders": "Intrinsic charges and spin populations come from the DFT code's own form of intrinsic atomic orbitals, and bond orders are Wiberg–Mayer indices in similar orbitals.", "spin_orbit_coupling": "Only degenerate radicals' first-order lowering is counted, from their PBE0 orbitals, or for a free atom from the DFT code's built-in PBE atom."}, "check_against_measurements": "On 25 measured binding enthalpies of neutral ligands (mostly CO on transition metals, and amines and ethers on group 13), ωB97M-V is off by a mean of 13 kJ/mol (12%), and misses the marks that were set beforehand. Its changes between like molecules are 52% off, and 23 of the 27 clear ones have the right sign. The other methods' mean errors are PBE0-D3(BJ) 14% (a miss), r²SCAN-D4 17% (a miss), ωB97M(2) 27% (a miss), CCSD(T) 9.9% on 18. CCSD(T)'s leaves out 2 cases with a free Cu atom or opposed spins, withheld by a rule made after this check showed that such values can be far off.", "check_of_the_search": "Of 139 random reactions that were searched again, with 2.5 times the effort and other random starts, 0 of 263 species and 2 of 32 saddles came out over 4 kJ/mol lower. The largest fall in a barrier was 41 kJ/mol (13%). The reaction enthalpies moved by a mean of 0.1 kJ/mol (0.04%). That leaves out 1 whose repeat hadn't ended.", "products_less_reactants": {"enthalpy_at_298_K_kJ_per_mol": {"ωB97M-V": 37.2, "PBE0-D3(BJ)": 32.9, "r²SCAN-D4": 35.9, "ωB97M(2)": 34.9}, "agreement": "The 4 values agree on its sign. They span 4 kJ/mol, or 12% of ωB97M-V's.", "its_parts_kJ_per_mol": {"ωB97M-V electronic energy": 42.7, "spin–orbit shift": 0.0, "PBE0-D3(BJ) zero-point energy": -5.3, "heating to 298 K": -0.2}, "PBE0-D3(BJ)_entropy_at_298_K_J_per_mol_K": 112, "ωB97M-V_Gibbs_energy_at_1_bar_kJ_per_mol": {"298 K": 4, "500 K": -20, "700 K": -44}, "D3(BJ)_dispersion's_part_of_PBE0's_value_kJ_per_mol": 8.2}, "the_broken_bond_in_PBE0-D3(BJ)": {"ligand": "OH2", "distances_Å": {"Cu–O": 2.363}, "bond_order": 0.08, "relaxed_force_constant_N_per_m": 24, "ligand's_intrinsic_charge_e": 0.03, "ligand's_Bader_charge_e": 0.03, "electronic_energy_to_part_the_unrelaxed_fragments_kJ_per_mol": 42, "their_relaxation_afterwards_kJ_per_mol": {"the rest": -3, "the ligand": 0}}, "ceilings_on_the_rate": {"method": "A rough ceiling, as no path was searched: the equilibrium constant, times the rate at which the two products would rejoin if every collision of hard spheres 5 Å across did so, and at most kT/h. A barrier to rejoining, a change of spin or the need to line up makes the real rate lower, perhaps by powers of ten. It's the forward rate alone, in the high-pressure limit, so a small molecule at a reactor's pressure can be far slower, and a surface far faster. The rates aren't checked against measurements, and an error of 10 kJ/mol changes one 8-fold at 300 °C. The methods share their entropies, whose error can be tenfold too, and isn't in the spread.", "200 °C": {"log10_of_the_rate_per_s": {"ωB97M-V": 11.8, "PBE0-D3(BJ)": 12.3, "r²SCAN-D4": 12.0, "ωB97M(2)": 12.1}, "spread_across_methods_in_powers_of_ten": 0.5, "in_ωB97M-V": {"set_by": "the products' parting", "ΔH_kJ_per_mol": 35, "log10_of_the_prefactor_of_exp(−ΔH/RT)_per_s": 15.7}}, "300 °C": {"log10_of_the_rate_per_s": {"ωB97M-V": 12.5, "PBE0-D3(BJ)": 12.9, "r²SCAN-D4": 12.7, "ωB97M(2)": 12.8}, "spread_across_methods_in_powers_of_ten": 0.4, "in_ωB97M-V": {"set_by": "the products' parting", "ΔH_kJ_per_mol": 33, "log10_of_the_prefactor_of_exp(−ΔH/RT)_per_s": 15.6}}, "400 °C": {"log10_of_the_rate_per_s": {"ωB97M-V": 13.0, "PBE0-D3(BJ)": 13.1, "r²SCAN-D4": 13.1, "ωB97M(2)": 13.1}, "spread_across_methods_in_powers_of_ten": 0.1, "at the cap that kT/h sets": ["PBE0-D3(BJ)", "ωB97M(2)"], "in_ωB97M-V": {"set_by": "the products' parting", "ΔH_kJ_per_mol": 31, "log10_of_the_prefactor_of_exp(−ΔH/RT)_per_s": 15.5}}}, "species": [{"species": "Cu(hfac)2(OH2)", "name": "aquabis(hexafluoroacetylacetonato)copper", "formula": "C10H4CuF12O5", "spin": "doublet", "⟨S²⟩_in_ωB97M-V": 0.752, "starts_relaxed": {"by the learned potential": 48, "by DFT, until clearly higher": 3}, "in_PBE0-D3(BJ)": {"bonds_to_the_centre": [{"ligand": "hfac", "count": 2, "binds": "by 2 of its 2 possible donor atoms", "distances_Å": {"Cu–O": [1.925, 1.925]}, "sum_of_those_bonds'_orders": 0.55, "ligand's_intrinsic_charge_e": -0.67}, {"ligand": "OH2", "count": 1, "distances_Å": {"Cu–O": 2.363}, "bond_order": 0.08, "relaxed_force_constant_N_per_m": 24, "ligand's_intrinsic_charge_e": 0.03}], "angles_degrees": {"O–Cu–O": [88, 92, 94, 174, 175]}, "centre's_charge_e": {"intrinsic": 1.32, "Bader": 1.31}, "centre's_intrinsic_spin_population": 0.71, "dipole_moment_D": 2.75, "highest_filled_level_eV": -7.84, "orbital_gap_eV": 4.83, "zero_point_energy_kJ_per_mol": 418.2, "entropy_at_298_K_J_per_mol_K": 791, "strongest_harmonic_infrared_bands_[cm⁻¹,km/mol]": [[1204, 988], [1239, 1047], [1280, 955], [1597, 457], [1703, 919]], "atoms_Å": "Cu 0.000 0.000 0.000; F -4.143 0.768 1.748; C -4.082 0.921 0.426; F -4.040 2.224 0.158; F -5.205 0.427 -0.096; C -2.824 0.227 -0.123; O -1.764 0.677 0.366; C -2.973 -0.782 -1.067; C -1.860 -1.415 -1.608; C -2.070 -2.506 -2.671; F -3.359 -2.716 -2.939; F -1.547 -3.657 -2.249; F -1.463 -2.164 -3.805; O -0.654 -1.214 -1.344; H -3.959 -1.064 -1.396; F 4.128 -2.010 -0.293; C 4.108 -0.719 -0.629; F 5.232 -0.161 -0.178; F 4.108 -0.633 -1.956; C 2.848 -0.054 -0.051; O 1.787 -0.541 -0.497; C 2.997 0.968 0.880; C 1.881 1.584 1.438; C 2.092 2.698 2.478; F 1.482 3.813 2.090; F 3.381 2.977 2.673; F 1.572 2.322 3.648; O 0.675 1.343 1.215; H 3.983 1.289 1.169; O -0.211 -1.647 1.680; H 0.386 -2.398 1.644; H -0.224 -1.354 2.593"}}, {"species": "Cu(hfac)2", "name": "bis(hexafluoroacetylacetonato)copper", "formula": "C10H2CuF12O4", "spin": "doublet", "⟨S²⟩_in_ωB97M-V": 0.752, "starts_relaxed": {"by the learned potential": 32, "by DFT, until clearly higher": 3}, "in_PBE0-D3(BJ)": {"bonds_to_the_centre": [{"ligand": "hfac", "count": 2, "binds": "by 2 of its 2 possible donor atoms", "distances_Å": {"Cu–O": [1.911, 1.911]}, "sum_of_those_bonds'_orders": 0.57, "ligand's_intrinsic_charge_e": -0.65}], "angles_degrees": {"O–Cu–O": [88, 92, 180]}, "centre's_charge_e": {"intrinsic": 1.3, "Bader": 1.28}, "centre's_intrinsic_spin_population": 0.69, "dipole_moment_D": 0.0, "highest_filled_level_eV": -8.12, "orbital_gap_eV": 4.75, "zero_point_energy_kJ_per_mol": 356.3, "entropy_at_298_K_J_per_mol_K": 715, "strongest_harmonic_infrared_bands_[cm⁻¹,km/mol]": [[1210, 984], [1241, 1064], [1278, 992], [1544, 457], [1695, 914]], "atoms_Å": "Cu 0.000 0.000 0.000; F -4.083 0.691 1.952; C -4.118 0.530 0.632; F -5.036 1.362 0.139; F -4.506 -0.715 0.370; C -2.723 0.782 0.035; O -1.848 0.007 0.487; C -2.563 1.794 -0.903; C -1.314 2.043 -1.458; C -1.168 3.169 -2.495; F -0.293 4.074 -2.063; F -0.723 2.670 -3.646; F -2.323 3.790 -2.732; O -0.235 1.451 -1.221; H -3.410 2.387 -1.202; F 0.293 -4.092 2.025; C 1.162 -3.189 2.472; F 2.317 -3.809 2.710; F 0.708 -2.704 3.625; C 1.311 -2.052 1.448; O 0.232 -1.460 1.210; C 2.563 -1.794 0.903; C 2.726 -0.773 -0.025; C 4.124 -0.511 -0.609; F 5.040 -1.346 -0.119; F 4.507 0.732 -0.328; F 4.098 -0.655 -1.931; O 1.851 0.003 -0.475; H 3.410 -2.388 1.201"}}, {"species": "H2O", "name": "water", "formula": "H2O", "smiles": "O", "spin": "singlet"}], "run_times": ["search over shapes, conformers and spins, with the learned potential OrbMol-v2, 3 runs (3 to 32 atoms): 13 to 196 s each on 4 vCPUs (AMD EPYC, Intel Xeon).", "PBE0-D3(BJ) relaxations and vibrations, in the DFT code, 2 runs (29 to 32 atoms): 4,206 to 7,812 s each on 16 vCPUs (AMD EPYC).", "single points in four functionals, with PBE0's charges and bond orders, in the DFT code, 2 runs (29 to 32 atoms): 487 to 819 s each on 16 vCPUs (AMD EPYC).", "PBE0-D3(BJ) relaxations and vibrations, in the DFT code (3 atoms): 7 s on 4 vCPUs (AMD EPYC).", "single points in four functionals, with PBE0's charges and bond orders, in the DFT code (3 atoms): 13 s on 4 vCPUs (AMD EPYC).", "PBE0-D3(BJ) single points of the two unrelaxed fragments, in the DFT code (29 atoms): 53 s on 16 vCPUs (AMD EPYC)."]}